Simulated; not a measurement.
{"formula": "NaZnMoO4(OH)", "space_group": "Pnma", "property": "shifts of the vibrations at Γ with pressure", "method": {"name": "harmonic modes at Γ, from force constants by perturbation theory in r²SCAN, in cells with 2% less and more volume, with the shape and atoms relaxed", "program": "The DFT code, with our own scripts for the modes and their slopes", "known_error": "In our tests on 14 insulators without moments, half of 62 measured slopes, all under 10 cm⁻¹ per GPa, were met within 0.4, and nine in ten within 1.1."}, "notes": ["A Grüneisen parameter is −d ln ν/d ln V, and a slope is that times the frequency over the bulk modulus, both at zero pressure and 0 K.", "Under 50 cm⁻¹ neither a Grüneisen parameter nor a slope counts as a value, since a small error in the forces can change them much.", "In our tests, two codes' Grüneisen parameters differed by up to 0.15 for lines above 170 cm⁻¹, and mostly by up to 0.4 for those from 90 to 150, and none under 90 was compared. For a line near 90 cm⁻¹ that pressure softens fast, they were −5.9 and −4.4.", "Polar modes are taken at their transverse frequencies.", "Wavevectors q are in the reciprocal axes of the conventional cell.", "The remaining notes are on the crystal's structure and ground state.", "In a wide-gap oxide of Ti, V, Nb, Ta, Mo or W, the gap in r²SCAN is typically 0 to 15% below the measured edge of absorption, by our tests."], "caution": "Some of these results are doubtful; see the notes after them.", "values": {"highest_mode_slope_cm-1_per_GPa": -9.8, "highest_mode_gruneisen_parameter": -0.17, "least_gruneisen_parameter_of_modes_from_50_cm-1": -1.1, "modes": [{"frequency_cm-1": 23, "symmetry": "Au", "allowed_in": "neither Raman nor infrared", "gruneisen_parameter": null, "slope_cm-1_per_GPa": null, "kinetic_energy_and_motion": "O 77%"}, {"frequency_cm-1": 25, "symmetry": "B1u", "allowed_in": "infrared", "gruneisen_parameter": null, "slope_cm-1_per_GPa": null, "kinetic_energy_and_motion": "O 65%, Zn 28%"}, {"frequency_cm-1": 27, "symmetry": "B2g", "allowed_in": "Raman", "gruneisen_parameter": null, "slope_cm-1_per_GPa": null, "kinetic_energy_and_motion": "O 79%"}, {"frequency_cm-1": 64, "symmetry": "Ag", "allowed_in": "Raman", "gruneisen_parameter": 2.0, "slope_cm-1_per_GPa": 2.1, "kinetic_energy_and_motion": "Mo 52%, O 34%"}, {"frequency_cm-1": 65, "symmetry": "B2u", "allowed_in": "infrared", "gruneisen_parameter": -1.1, "slope_cm-1_per_GPa": -1.2, "kinetic_energy_and_motion": "O 49%, Zn 36%"}, {"frequency_cm-1": 67, "symmetry": "B3u", "allowed_in": "infrared", "gruneisen_parameter": 1.2, "slope_cm-1_per_GPa": 1.3, "kinetic_energy_and_motion": "O 50%, Mo 27%, Zn 16%"}, {"frequency_cm-1": 79, "symmetry": "B1g", "allowed_in": "Raman", "gruneisen_parameter": 0.2, "slope_cm-1_per_GPa": 0.2, "kinetic_energy_and_motion": "Mo 50%, Na 27%, O 22%"}, {"frequency_cm-1": 81, "symmetry": "Au", "allowed_in": "neither Raman nor infrared", "gruneisen_parameter": 1.7, "slope_cm-1_per_GPa": 2.2, "kinetic_energy_and_motion": "Zn 89%"}, {"frequency_cm-1": 83, "symmetry": "B2u", "allowed_in": "infrared", "gruneisen_parameter": 2.9, "slope_cm-1_per_GPa": 3.9, "kinetic_energy_and_motion": "Zn 71%, O 23%"}, {"frequency_cm-1": 83, "symmetry": "B3g", "allowed_in": "Raman", "gruneisen_parameter": 1.6, "slope_cm-1_per_GPa": 2.2, "kinetic_energy_and_motion": "Mo 47%, O 35%, Na 18%"}, {"frequency_cm-1": 86, "symmetry": "Ag", "allowed_in": "Raman", "gruneisen_parameter": 6.7, "slope_cm-1_per_GPa": 9.3, "kinetic_energy_and_motion": "Na 76%"}, {"frequency_cm-1": 88, "symmetry": "B1u", "allowed_in": "infrared", "gruneisen_parameter": 4.7, "slope_cm-1_per_GPa": 6.7, "kinetic_energy_and_motion": "Na 58%, Zn 15%"}, {"frequency_cm-1": 89, "symmetry": "B3u", "allowed_in": "infrared", "gruneisen_parameter": 6.0, "slope_cm-1_per_GPa": 8.7, "kinetic_energy_and_motion": "Na 82%"}, {"frequency_cm-1": 89, "symmetry": "Au", "allowed_in": "neither Raman nor infrared", "gruneisen_parameter": 4.5, "slope_cm-1_per_GPa": 6.5, "kinetic_energy_and_motion": "Zn 66%, Na 20%"}, {"frequency_cm-1": 101, "symmetry": "B2u", "allowed_in": "infrared", "gruneisen_parameter": 3.7, "slope_cm-1_per_GPa": 6.0, "kinetic_energy_and_motion": "Zn 77%, Na 17%"}, {"frequency_cm-1": 104, "symmetry": "Au", "allowed_in": "neither Raman nor infrared", "gruneisen_parameter": 1.4, "slope_cm-1_per_GPa": 2.3, "kinetic_energy_and_motion": "Zn 41%, Na 34%, O 16%"}, {"frequency_cm-1": 105, "symmetry": "B2g", "allowed_in": "Raman", "gruneisen_parameter": 1.6, "slope_cm-1_per_GPa": 2.8, "kinetic_energy_and_motion": "Mo 56%, O 42%"}, {"frequency_cm-1": 105, "symmetry": "Au", "allowed_in": "neither Raman nor infrared", "gruneisen_parameter": 2.2, "slope_cm-1_per_GPa": 3.7, "kinetic_energy_and_motion": "Zn 32%, Na 24%, Mo 22%"}, {"frequency_cm-1": 110, "symmetry": "B3g", "allowed_in": "Raman", "gruneisen_parameter": 2.8, "slope_cm-1_per_GPa": 4.9, "kinetic_energy_and_motion": "Na 80%"}, {"frequency_cm-1": 111, "symmetry": "B1u", "allowed_in": "infrared", "gruneisen_parameter": 1.9, "slope_cm-1_per_GPa": 3.4, "kinetic_energy_and_motion": "O 38%, Mo 32%, Na 19%"}, {"frequency_cm-1": 112, "symmetry": "B1g", "allowed_in": "Raman", "gruneisen_parameter": 2.5, "slope_cm-1_per_GPa": 4.5, "kinetic_energy_and_motion": "Na 61%, O 26%"}, {"frequency_cm-1": 114, "symmetry": "Ag", "allowed_in": "Raman", "gruneisen_parameter": 2.3, "slope_cm-1_per_GPa": 4.3, "kinetic_energy_and_motion": "Mo 45%, O 43%"}, {"frequency_cm-1": 123, "symmetry": "B2g", "allowed_in": "Raman", "gruneisen_parameter": 2.5, "slope_cm-1_per_GPa": 5.0, "kinetic_energy_and_motion": "Na 90%"}, {"frequency_cm-1": 125, "symmetry": "B3u", "allowed_in": "infrared", "gruneisen_parameter": 2.5, "slope_cm-1_per_GPa": 5.0, "kinetic_energy_and_motion": "Zn 61%, O 23%"}, {"frequency_cm-1": 130, "symmetry": "B2u", "allowed_in": "infrared", "gruneisen_parameter": 2.0, "slope_cm-1_per_GPa": 4.1, "kinetic_energy_and_motion": "Na 57%, Zn 35%"}, {"frequency_cm-1": 132, "symmetry": "B3g", "allowed_in": "Raman", "gruneisen_parameter": 0.7, "slope_cm-1_per_GPa": 1.6, "kinetic_energy_and_motion": "O 91%"}, {"frequency_cm-1": 133, "symmetry": "B3u", "allowed_in": "infrared", "gruneisen_parameter": 2.6, "slope_cm-1_per_GPa": 5.7, "kinetic_energy_and_motion": "O 44%, Mo 24%, Zn 18%"}, {"frequency_cm-1": 133, "symmetry": "Au", "allowed_in": "neither Raman nor infrared", "gruneisen_parameter": 1.4, "slope_cm-1_per_GPa": 3.0, "kinetic_energy_and_motion": "O 33%, Zn 30%, Na 19%"}, {"frequency_cm-1": 144, "symmetry": "Ag", "allowed_in": "Raman", "gruneisen_parameter": 0.3, "slope_cm-1_per_GPa": 0.7, "kinetic_energy_and_motion": "O 79%, Mo 15%"}, {"frequency_cm-1": 145, "symmetry": "B1g", "allowed_in": "Raman", "gruneisen_parameter": 1.2, "slope_cm-1_per_GPa": 2.7, "kinetic_energy_and_motion": "O 88%"}, {"frequency_cm-1": 146, "symmetry": "B2g", "allowed_in": "Raman", "gruneisen_parameter": 1.6, "slope_cm-1_per_GPa": 3.7, "kinetic_energy_and_motion": "Mo 57%, O 43%"}, {"frequency_cm-1": 148, "symmetry": "B3u", "allowed_in": "infrared", "gruneisen_parameter": 1.9, "slope_cm-1_per_GPa": 4.5, "kinetic_energy_and_motion": "Zn 42%, O 36%"}, {"frequency_cm-1": 152, "symmetry": "B2u", "allowed_in": "infrared", "gruneisen_parameter": 0.5, "slope_cm-1_per_GPa": 1.2, "kinetic_energy_and_motion": "O 52%, Zn 29%, Mo 16%"}, {"frequency_cm-1": 155, "symmetry": "B1u", "allowed_in": "infrared", "gruneisen_parameter": 3.4, "slope_cm-1_per_GPa": 8.6, "kinetic_energy_and_motion": "Zn 65%, O 15%"}, {"frequency_cm-1": 167, "symmetry": "B1u", "allowed_in": "infrared", "gruneisen_parameter": 1.8, "slope_cm-1_per_GPa": 4.7, "kinetic_energy_and_motion": "Zn 52%, O 27%"}, {"frequency_cm-1": 171, "symmetry": "B1u", "allowed_in": "infrared", "gruneisen_parameter": 1.52, "slope_cm-1_per_GPa": 4.2, "kinetic_energy_and_motion": "Na 46%, O 23%, Zn 15%"}, {"frequency_cm-1": 178, "symmetry": "Ag", "allowed_in": "Raman", "gruneisen_parameter": 1.94, "slope_cm-1_per_GPa": 5.6, "kinetic_energy_and_motion": "Na 71%, O 26%"}, {"frequency_cm-1": 184, "symmetry": "B2g", "allowed_in": "Raman", "gruneisen_parameter": 1.78, "slope_cm-1_per_GPa": 5.3, "kinetic_energy_and_motion": "Na 76%, O 20%"}, {"frequency_cm-1": 193, "symmetry": "B3g", "allowed_in": "Raman", "gruneisen_parameter": 2.37, "slope_cm-1_per_GPa": 7.4, "kinetic_energy_and_motion": "O 99%"}, {"frequency_cm-1": 199, "symmetry": "B1g", "allowed_in": "Raman", "gruneisen_parameter": 2.19, "slope_cm-1_per_GPa": 7.0, "kinetic_energy_and_motion": "O 98%"}, {"frequency_cm-1": 213, "symmetry": "Au", "allowed_in": "neither Raman nor infrared", "gruneisen_parameter": 2.47, "slope_cm-1_per_GPa": 8.5, "kinetic_energy_and_motion": "O 92%"}, {"frequency_cm-1": 214, "symmetry": "B3u", "allowed_in": "infrared", "gruneisen_parameter": 1.3, "slope_cm-1_per_GPa": 4.5, "kinetic_energy_and_motion": "Zn 64%, Na 25%"}, {"frequency_cm-1": 222, "symmetry": "B3u", "allowed_in": "infrared", "gruneisen_parameter": 1.16, "slope_cm-1_per_GPa": 4.2, "kinetic_energy_and_motion": "Zn 41%, Na 26%, O 23%"}, {"frequency_cm-1": 226, "symmetry": "B1u", "allowed_in": "infrared", "gruneisen_parameter": 0.74, "slope_cm-1_per_GPa": 2.7, "kinetic_energy_and_motion": "Zn 52%, O 24%, Na 21%"}, {"frequency_cm-1": 229, "symmetry": "B2u", "allowed_in": "infrared", "gruneisen_parameter": 1.93, "slope_cm-1_per_GPa": 7.2, "kinetic_energy_and_motion": "O 94%"}, {"frequency_cm-1": 283, "symmetry": "Ag", "allowed_in": "Raman", "gruneisen_parameter": 0.07, "slope_cm-1_per_GPa": 0.3, "kinetic_energy_and_motion": "O 81%"}, {"frequency_cm-1": 298, "symmetry": "B2u", "allowed_in": "infrared", "gruneisen_parameter": -0.06, "slope_cm-1_per_GPa": -0.3, "kinetic_energy_and_motion": "O 94%"}, {"frequency_cm-1": 301, "symmetry": "B3g", "allowed_in": "Raman", "gruneisen_parameter": 0.62, "slope_cm-1_per_GPa": 3.0, "kinetic_energy_and_motion": "O 96%"}, {"frequency_cm-1": 305, "symmetry": "B2g", "allowed_in": "Raman", "gruneisen_parameter": 0.84, "slope_cm-1_per_GPa": 4.2, "kinetic_energy_and_motion": "O 81%"}, {"frequency_cm-1": 306, "symmetry": "B3u", "allowed_in": "infrared", "gruneisen_parameter": 0.56, "slope_cm-1_per_GPa": 2.8, "kinetic_energy_and_motion": "O 78%"}, {"frequency_cm-1": 308, "symmetry": "Au", "allowed_in": "neither Raman nor infrared", "gruneisen_parameter": -0.15, "slope_cm-1_per_GPa": -0.8, "kinetic_energy_and_motion": "O 88%"}, {"frequency_cm-1": 310, "symmetry": "Ag", "allowed_in": "Raman", "gruneisen_parameter": 0.63, "slope_cm-1_per_GPa": 3.1, "kinetic_energy_and_motion": "O 91%"}, {"frequency_cm-1": 314, "symmetry": "B1u", "allowed_in": "infrared", "gruneisen_parameter": 0.62, "slope_cm-1_per_GPa": 3.1, "kinetic_energy_and_motion": "O 75%, Na 19%"}, {"frequency_cm-1": 314, "symmetry": "B1g", "allowed_in": "Raman", "gruneisen_parameter": 0.54, "slope_cm-1_per_GPa": 2.8, "kinetic_energy_and_motion": "O 100%"}, {"frequency_cm-1": 317, "symmetry": "B3u", "allowed_in": "infrared", "gruneisen_parameter": 0.56, "slope_cm-1_per_GPa": 2.9, "kinetic_energy_and_motion": "O 85%"}, {"frequency_cm-1": 326, "symmetry": "B2g", "allowed_in": "Raman", "gruneisen_parameter": 0.12, "slope_cm-1_per_GPa": 0.6, "kinetic_energy_and_motion": "O 84%"}, {"frequency_cm-1": 330, "symmetry": "B1u", "allowed_in": "infrared", "gruneisen_parameter": 0.37, "slope_cm-1_per_GPa": 2.0, "kinetic_energy_and_motion": "O 76%, Mo 15%"}, {"frequency_cm-1": 336, "symmetry": "Ag", "allowed_in": "Raman", "gruneisen_parameter": 0.41, "slope_cm-1_per_GPa": 2.2, "kinetic_energy_and_motion": "O 90%"}, {"frequency_cm-1": 336, "symmetry": "B3u", "allowed_in": "infrared", "gruneisen_parameter": 0.21, "slope_cm-1_per_GPa": 1.1, "kinetic_energy_and_motion": "O 91%"}, {"frequency_cm-1": 338, "symmetry": "B1g", "allowed_in": "Raman", "gruneisen_parameter": 0.31, "slope_cm-1_per_GPa": 1.7, "kinetic_energy_and_motion": "O 87%"}, {"frequency_cm-1": 338, "symmetry": "B2u", "allowed_in": "infrared", "gruneisen_parameter": 0.89, "slope_cm-1_per_GPa": 4.9, "kinetic_energy_and_motion": "O 88%"}, {"frequency_cm-1": 340, "symmetry": "B3g", "allowed_in": "Raman", "gruneisen_parameter": 0.09, "slope_cm-1_per_GPa": 0.5, "kinetic_energy_and_motion": "O 91%"}, {"frequency_cm-1": 345, "symmetry": "B1u", "allowed_in": "infrared", "gruneisen_parameter": 0.18, "slope_cm-1_per_GPa": 1.0, "kinetic_energy_and_motion": "O 88%"}, {"frequency_cm-1": 348, "symmetry": "B2g", "allowed_in": "Raman", "gruneisen_parameter": 0.53, "slope_cm-1_per_GPa": 3.0, "kinetic_energy_and_motion": "O 91%"}, {"frequency_cm-1": 350, "symmetry": "Au", "allowed_in": "neither Raman nor infrared", "gruneisen_parameter": 0.8, "slope_cm-1_per_GPa": 4.5, "kinetic_energy_and_motion": "O 93%"}, {"frequency_cm-1": 369, "symmetry": "Ag", "allowed_in": "Raman", "gruneisen_parameter": 0.84, "slope_cm-1_per_GPa": 5.0, "kinetic_energy_and_motion": "O 80%"}, {"frequency_cm-1": 371, "symmetry": "B1u", "allowed_in": "infrared", "gruneisen_parameter": 0.94, "slope_cm-1_per_GPa": 5.7, "kinetic_energy_and_motion": "O 89%"}, {"frequency_cm-1": 372, "symmetry": "B2g", "allowed_in": "Raman", "gruneisen_parameter": 0.73, "slope_cm-1_per_GPa": 4.4, "kinetic_energy_and_motion": "O 90%"}, {"frequency_cm-1": 379, "symmetry": "B3u", "allowed_in": "infrared", "gruneisen_parameter": 0.64, "slope_cm-1_per_GPa": 3.9, "kinetic_energy_and_motion": "O 86%"}, {"frequency_cm-1": 428, "symmetry": "B2g", "allowed_in": "Raman", "gruneisen_parameter": 1.04, "slope_cm-1_per_GPa": 7.2, "kinetic_energy_and_motion": "O 92%; shifts OH groups"}, {"frequency_cm-1": 439, "symmetry": "Ag", "allowed_in": "Raman", "gruneisen_parameter": 1.03, "slope_cm-1_per_GPa": 7.3, "kinetic_energy_and_motion": "O 93%; shifts OH groups"}, {"frequency_cm-1": 454, "symmetry": "B1g", "allowed_in": "Raman", "gruneisen_parameter": 0.66, "slope_cm-1_per_GPa": 4.8, "kinetic_energy_and_motion": "O 94%; shifts OH groups"}, {"frequency_cm-1": 471, "symmetry": "B3g", "allowed_in": "Raman", "gruneisen_parameter": 0.67, "slope_cm-1_per_GPa": 5.1, "kinetic_energy_and_motion": "O 93%; shifts OH groups"}, {"frequency_cm-1": 509, "symmetry": "B1u", "allowed_in": "infrared", "gruneisen_parameter": 0.87, "slope_cm-1_per_GPa": 7.2, "kinetic_energy_and_motion": "O 69%, Zn 27%; shifts OH groups"}, {"frequency_cm-1": 509, "symmetry": "B3u", "allowed_in": "infrared", "gruneisen_parameter": 0.86, "slope_cm-1_per_GPa": 7.1, "kinetic_energy_and_motion": "O 69%, Zn 28%; shifts OH groups"}, {"frequency_cm-1": 511, "symmetry": "B2u", "allowed_in": "infrared", "gruneisen_parameter": 0.59, "slope_cm-1_per_GPa": 4.9, "kinetic_energy_and_motion": "O 75%, Zn 21%; shifts OH groups"}, {"frequency_cm-1": 512, "symmetry": "Au", "allowed_in": "neither Raman nor infrared", "gruneisen_parameter": 0.6, "slope_cm-1_per_GPa": 5.0, "kinetic_energy_and_motion": "O 75%, Zn 21%; shifts OH groups"}, {"frequency_cm-1": 775, "symmetry": "Ag", "allowed_in": "Raman", "gruneisen_parameter": 0.55, "slope_cm-1_per_GPa": 6.9, "kinetic_energy_and_motion": "O 76%, Mo 19%; stretches Mo–O"}, {"frequency_cm-1": 784, "symmetry": "B3u", "allowed_in": "infrared", "gruneisen_parameter": 0.51, "slope_cm-1_per_GPa": 6.4, "kinetic_energy_and_motion": "O 60%, H 26%; stretches Mo–O"}, {"frequency_cm-1": 793, "symmetry": "B1u", "allowed_in": "infrared", "gruneisen_parameter": 0.48, "slope_cm-1_per_GPa": 6.1, "kinetic_energy_and_motion": "O 72%, Mo 20%; stretches Mo–O"}, {"frequency_cm-1": 812, "symmetry": "Au", "allowed_in": "neither Raman nor infrared", "gruneisen_parameter": 0.36, "slope_cm-1_per_GPa": 4.8, "kinetic_energy_and_motion": "O 76%, Mo 21%; stretches Mo–O"}, {"frequency_cm-1": 822, "symmetry": "B2u", "allowed_in": "infrared", "gruneisen_parameter": 0.37, "slope_cm-1_per_GPa": 5.0, "kinetic_energy_and_motion": "O 77%, Mo 22%; stretches Mo–O"}, {"frequency_cm-1": 825, "symmetry": "B3g", "allowed_in": "Raman", "gruneisen_parameter": 0.38, "slope_cm-1_per_GPa": 5.1, "kinetic_energy_and_motion": "O 79%, Mo 21%; stretches Mo–O"}, {"frequency_cm-1": 832, "symmetry": "B1g", "allowed_in": "Raman", "gruneisen_parameter": 0.37, "slope_cm-1_per_GPa": 5.0, "kinetic_energy_and_motion": "O 78%, Mo 21%; stretches Mo–O"}, {"frequency_cm-1": 836, "symmetry": "B3u", "allowed_in": "infrared", "gruneisen_parameter": 0.39, "slope_cm-1_per_GPa": 5.2, "kinetic_energy_and_motion": "O 59%, H 30%; stretches Mo–O"}, {"frequency_cm-1": 836, "symmetry": "Ag", "allowed_in": "Raman", "gruneisen_parameter": 0.41, "slope_cm-1_per_GPa": 5.5, "kinetic_energy_and_motion": "H 87%; turns OH groups"}, {"frequency_cm-1": 836, "symmetry": "B2g", "allowed_in": "Raman", "gruneisen_parameter": 0.46, "slope_cm-1_per_GPa": 6.3, "kinetic_energy_and_motion": "O 63%, H 24%; stretches Mo–O"}, {"frequency_cm-1": 838, "symmetry": "B1u", "allowed_in": "infrared", "gruneisen_parameter": 0.38, "slope_cm-1_per_GPa": 5.2, "kinetic_energy_and_motion": "H 78%, O 19%; turns OH groups"}, {"frequency_cm-1": 844, "symmetry": "B2g", "allowed_in": "Raman", "gruneisen_parameter": 0.3, "slope_cm-1_per_GPa": 4.0, "kinetic_energy_and_motion": "H 65%, O 29%; turns OH groups"}, {"frequency_cm-1": 862, "symmetry": "Ag", "allowed_in": "Raman", "gruneisen_parameter": 0.24, "slope_cm-1_per_GPa": 3.4, "kinetic_energy_and_motion": "O 80%, Mo 18%; stretches Mo–O"}, {"frequency_cm-1": 867, "symmetry": "B1u", "allowed_in": "infrared", "gruneisen_parameter": 0.35, "slope_cm-1_per_GPa": 5.0, "kinetic_energy_and_motion": "O 77%; stretches Mo–O"}, {"frequency_cm-1": 885, "symmetry": "B3u", "allowed_in": "infrared", "gruneisen_parameter": 0.35, "slope_cm-1_per_GPa": 5.0, "kinetic_energy_and_motion": "O 55%, H 35%; stretches Mo–O"}, {"frequency_cm-1": 910, "symmetry": "B2g", "allowed_in": "Raman", "gruneisen_parameter": 0.31, "slope_cm-1_per_GPa": 4.6, "kinetic_energy_and_motion": "O 87%; stretches Mo–O"}, {"frequency_cm-1": 917, "symmetry": "Ag", "allowed_in": "Raman", "gruneisen_parameter": 0.24, "slope_cm-1_per_GPa": 3.6, "kinetic_energy_and_motion": "O 98%; stretches Mo–O"}, {"frequency_cm-1": 921, "symmetry": "B2g", "allowed_in": "Raman", "gruneisen_parameter": 0.25, "slope_cm-1_per_GPa": 3.7, "kinetic_energy_and_motion": "O 85%; stretches Mo–O"}, {"frequency_cm-1": 925, "symmetry": "B3u", "allowed_in": "infrared", "gruneisen_parameter": 0.23, "slope_cm-1_per_GPa": 3.5, "kinetic_energy_and_motion": "O 92%; stretches Mo–O"}, {"frequency_cm-1": 925, "symmetry": "B1u", "allowed_in": "infrared", "gruneisen_parameter": 0.24, "slope_cm-1_per_GPa": 3.5, "kinetic_energy_and_motion": "O 96%; stretches Mo–O"}, {"frequency_cm-1": 1010, "symmetry": "B3g", "allowed_in": "Raman", "gruneisen_parameter": 0.0, "slope_cm-1_per_GPa": 0.0, "kinetic_energy_and_motion": "H 94%; turns OH groups"}, {"frequency_cm-1": 1012, "symmetry": "B1g", "allowed_in": "Raman", "gruneisen_parameter": 0.0, "slope_cm-1_per_GPa": 0.0, "kinetic_energy_and_motion": "H 94%; turns OH groups"}, {"frequency_cm-1": 1014, "symmetry": "B2u", "allowed_in": "infrared", "gruneisen_parameter": 0.0, "slope_cm-1_per_GPa": -0.1, "kinetic_energy_and_motion": "H 94%; turns OH groups"}, {"frequency_cm-1": 1020, "symmetry": "Au", "allowed_in": "neither Raman nor infrared", "gruneisen_parameter": 0.01, "slope_cm-1_per_GPa": 0.2, "kinetic_energy_and_motion": "H 91%; turns OH groups"}, {"frequency_cm-1": 3501, "symmetry": "B1u", "allowed_in": "infrared", "gruneisen_parameter": -0.18, "slope_cm-1_per_GPa": -10.2, "kinetic_energy_and_motion": "H 94%; stretches O–H"}, {"frequency_cm-1": 3502, "symmetry": "Ag", "allowed_in": "Raman", "gruneisen_parameter": -0.18, "slope_cm-1_per_GPa": -10.3, "kinetic_energy_and_motion": "H 94%; stretches O–H"}, {"frequency_cm-1": 3504, "symmetry": "B3u", "allowed_in": "infrared", "gruneisen_parameter": -0.18, "slope_cm-1_per_GPa": -9.9, "kinetic_energy_and_motion": "H 94%; stretches O–H"}, {"frequency_cm-1": 3508, "symmetry": "B2g", "allowed_in": "Raman", "gruneisen_parameter": -0.17, "slope_cm-1_per_GPa": -9.8, "kinetic_energy_and_motion": "H 94%; stretches O–H"}], "bulk_modulus_GPa": 62, "percent_change_of_axes_for_1_percent_of_volume": {"a": 0.29, "b": 0.41, "c": 0.31}}, "structure": {"cell": {"a": 7.83, "b": 6.124, "c": 9.218}, "sites": [["Na", "4c", 0.1374, 0.25, 0.3123], ["Zn", "4a", 0, 0, 0], ["Mo", "4c", 0.124, 0.25, 0.6709], ["O", "4c", 0.1324, 0.25, 0.0653], ["O", "4c", 0.3151, 0.25, 0.5629], ["O", "4c", 0.4536, 0.25, 0.9517], ["O", "8d", 0.1141, 0.0133, 0.7806], ["H", "4c", 0.2465, 0.25, 0.0229]], "relaxed_in": "r²SCAN", "starting_structure": "a measured one from the Crystallography Open Database"}, "ground_state": {"method": "r²SCAN", "program": "dft", "energy_above_hull_meV_per_atom": 0, "magnetic_order": "none"}, "notes_on_the_results": {"notes": ["The line at 23 cm⁻¹ would turn imaginary within the range of volume, so its slope holds only close to the relaxed crystal.", "Its harmonic spectrum, by frozen waves, has a mode of 22i cm⁻¹ at q = (0, 1/2, 0), so the crystal may distort at 0 K, and all of this is for the undistorted structure."]}, "run_times": {"this_property": ["r²SCAN relaxation in a fixed cell, 6 runs (36 atoms, 90 k-points): from 16 s (4 steps) to 95 s (5 steps) on 16 vCPUs, summing to 4.0 min.", "r²SCAN DFPT Γ-point phonons with their ground state, 3 runs (36 atoms, 24 k-points): 1.7 to 3.0 min each on 16 vCPUs (Intel Xeon), summing to 7.1 min.", "Together these used 2.9 vCPU-hours."]}}